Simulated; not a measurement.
{"formula": "C7H5N", "space_group": "C2/c", "property": "spin–orbit splittings at the band edges", "method": {"name": "r²SCAN with spin–orbit coupling", "program": "dft", "known_error": "In our tests on 11 semiconductors with no atom heavier than tellurium, r²SCAN's split-off energies were typically 5% under the measured ones (in Carrier and Wei, arXiv:cond-mat/0403409), while its gaps are usually too narrow, and its spin splittings have had only one test against measurement (Sakano et al., arXiv:1205.3005)."}, "notes": ["The bands, and so the gap, were made self-consistent with spin–orbit coupling, with no atom moved.", "The crystal has an inversion, which with time reversal keeps every level twofold, so no band's spins are split.", "Coordinates of k are in the reciprocal axes of the conventional cell.", "The remaining notes are on the crystal's structure and ground state.", "In a crystal of molecules, the gap in r²SCAN+rVV10 was typically 35 to 45% narrower than by G₀W₀ in our tests."], "values": {"r²SCAN_gap_without_the_coupling_eV": 3.51, "r²SCAN_gap_with_the_coupling_eV": 3.51, "valence_top_at": "near k = (0.75, 0, 0.06)", "conduction_bottom_at": "near k = (0, 0.17, 0)", "valence_spin_splitting_meV": 0, "valence_spin_splitting_coefficient_α_eV_Å": 0, "conduction_spin_splitting_meV": 0, "conduction_spin_splitting_coefficient_α_eV_Å": 0}, "structure": {"cell": {"a": 9.598, "b": 8.637, "c": 7.069, "beta": 118.33}, "sites": [["C", "4e", 0, 0.0679, 0.25], ["C", "4e", 0, 0.2079, 0.25], ["C", "4e", 0, 0.3721, 0.25], ["C", "8f", 0.1305, 0.3836, 0.7934], ["C", "8f", 0.1369, 0.4563, 0.2949], ["H", "4e", 0, 0.9426, 0.25], ["H", "8f", 0.2368, 0.3178, 0.8299], ["H", "8f", 0.2472, 0.3983, 0.3337], ["N", "4e", 0, 0.6975, 0.25]], "relaxed_in": "r²SCAN+rVV10", "starting_structure": "a measured one from the Crystallography Open Database"}, "ground_state": {"method": "r²SCAN+rVV10", "program": "dft", "energy_above_hull_meV_per_atom": 366, "magnetic_order": "none"}, "notes_on_the_results": {"notes": ["Without the coupling, neither edge is a threefold level that lies clear of the other bands, so no split-off energy is given.", "The remaining notes are on the crystal's structure and ground state.", "Its volume ends 9% smaller than in the measured structure from which it began. The calculation leaves out thermal and zero-point expansion."]}, "run_times": {"this_property": ["r²SCAN single point (26 atoms, 36 k-points): 12 s on 4 vCPUs (Intel Xeon).", "r²SCAN single point (26 atoms, 144 k-points): 8 s on 16 vCPUs (Intel Xeon).", "r²SCAN single point with band energies, 3 runs (26 atoms, 36 k-points): from 7 s (bands at 36 k-points) to 11 s (bands at 106 k-points) on 16 vCPUs (Intel Xeon), summing to 26 s.", "r²SCAN+SOC single point with band energies (26 atoms, 36 k-points, with a search for the band edges over many further k-points): 5 s on 16 vCPUs (AMD EPYC).", "Together these used 11 vCPU-minutes."]}}